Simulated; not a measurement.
{"formula": "RbCaSb", "space_group": "P4/nmm", "property": "orbital make-up of the electronic states", "method": {"name": "r²SCAN+rVV10, with Löwdin's projections of the states", "program": "our DFT code", "known_error": "In our tests on 61 crystals, our DFT code and VASP agreed within 0.05 eV on a centre and 1 point on a share nine times in ten, but another choice of orbitals often changes a share by 10 to 60% of itself, and typically moves a centre by 0.1 eV, or by 0.3 for an early metal's d and 0.7 for a metal's p."}, "notes": ["Our DFT code projects the states on free atoms' orbitals, made orthogonal by Löwdin's method, and our own script averages over energy, so counts and shares are approximate.", "A shell's centre is the mean energy of the middle 80% of its filled states, over all its element's atoms, and its marks are the means around their 10% and 90% points. Its count includes its share of the bonds, so a formally empty shell has one too.", "Energies are from the valence-band top, and states are counted down to −17 eV. A shell may have gaps between its marks, so its centre is a mean and needn't be a level. Weight in a distant band can pull a mark far out, and the centre too.", "The shares of the highest filled and the lowest empty state are means over any states that are degenerate with them. Those within 0.3 eV can differ, since a flatter band nearby can outweigh that state.", "The empty d shell of Ca is projected on for the shares, and not for the counts.", "The d shell of Ca is wide enough to take in part of the neighbours' states, so its weight in the filled states can be too high.", "These states are calculated without spin–orbit coupling, which would split Rb 4p and Sb 5p.", "The remaining notes are on the crystal's structure and ground state.", "The gap in r²SCAN+rVV10 is typically 20 to 30% too narrow, by our tests."], "caution": "Some of these results are doubtful; see the notes after them.", "values": {"filled_shells": {"Rb 4p": {"electrons_per_atom": 6.0, "centre_eV": -11.55, "lower_mark_eV": -11.6, "upper_mark_eV": -11.5}, "Sb 5s": {"electrons_per_atom": 1.8, "centre_eV": -7.43, "lower_mark_eV": -7.6, "upper_mark_eV": -7.1}, "Sb 5p": {"electrons_per_atom": 4.9, "centre_eV": -0.51, "lower_mark_eV": -1.4, "upper_mark_eV": -0.1}}, "shares_within_0.3_eV_of_the_valence_band_top_percent": {"Sb 5p": 80, "Ca 3d": 15, "the rest": 4}, "shares_within_0.3_eV_of_the_conduction_band_bottom_percent": {"Ca 3d": 53, "Sb 5p": 2, "Sb 5s": 2, "the rest": 42}, "shares_of_the_highest_filled_state_percent": {"Sb 5p": 83, "Ca 3d": 14, "the rest": 2}, "shares_of_the_lowest_empty_state_percent": {"Ca 3d": 53, "Sb 5p": 1, "the rest": 46}}, "structure": {"origin_choice": 2, "cell": {"a": 5.354, "c": 8.433}, "sites": [["Rb", "2c", 0.25, 0.25, 0.365], ["Ca", "2a", 0.75, 0.25, 0], ["Sb", "2c", 0.25, 0.25, 0.803]], "relaxed_in": "r²SCAN+rVV10", "starting_structure": "a calculated one from the Materials Project"}, "ground_state": {"method": "r²SCAN+rVV10", "program": "our DFT code", "energy_above_hull_meV_per_atom": 0, "magnetic_order": "none"}, "notes_on_the_results": {"notes": ["The highest energy at which Rb 4p holds most of the states is −11.44 eV, and the next band begins 3.55 eV above that.", "The rest of the states lies in shells that aren't named, such as most elements' outer s, or in no orbital, as between the atoms. At the conduction-band bottom it is so large that the named shells are a poor description. Most metals' empty p shells aren't projected on, so their neighbours' counts and shares take in part of that weight."]}, "run_times": {"this_property": ["Our DFT code, r²SCAN+rVV10 single point with density of states, 2 runs (6 atoms, 75 k-points, 847-point k-mesh for the density of states): 9 s each on 16 vCPUs (AMD EPYC).", "Of these, the runs added for the analysis of the shells (methods run: r²SCAN+rVV10) used 2.4 vCPU-minutes.", "Of these, the runs added for the analysis of the band edges (methods run: r²SCAN+rVV10) used 2.4 vCPU-minutes.", "A calculation may also rest on runs that weren't added for it."]}}